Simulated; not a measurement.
{"what": "Modifying a surface, as before an etch: added Cl, on bare Pd(111)", "coverage": "12 Cl atoms in the cell, which is 15.3 per nm², or 1 for each (1×1) cell of the unreconstructed face", "series": "The coverage changes, through 1, 3, 4, 6, 9 and 12 in the cell.", "method": "Plane-wave PAW DFT in our DFT code, with a smooth cutoff centred on 570 eV, a shifted 4×4 mesh, a dipole correction, and Gaussian smearing of 0.2 eV, extrapolated to zero. Slabs and gases were relaxed in r²SCAN+rVV10. RPBE and rev-vdW-DF2 are single points on the r²SCAN+rVV10 structures and lattice, and of those only rev-vdW-DF2 has dispersion. The cell keeps the untreated lattice, so a modified layer can be strained. Energies have no zero-point, thermal or spin–orbit terms, and none is a barrier. Each slab's energy had a search for lower electronic states, spin-polarised ones included. Each gas is the lowest of a few shapes, in each functional's own lowest spin, which needn't be the measured ground state.", "starting_surface": "Pd₆₀, over 78.6 Å². The slab was cut from the bulk crystal, with 5 atomic layers. The lowest 2 are held at the bulk's places.", "search": "Basin hopping with short anneals, on the learned potentials PET-MAD-XS and PET-MAD-S (1.6), which have no spin, tried 20,077 structures, with the added atoms on the surface, in its bonds and beneath it. From the lowest, 200 more were tried on another learned potential. The lowest structures on like materials, at a lower coverage (repeated at other sites) and with other added elements were also tried here, first on a learned potential. The surface's own atoms could move, but none was added or lost. A structure didn't count if a molecule had come off, if two like added atoms had bonded, if one lay among the held atoms, or if it stood over 6 Å above the starting top. DFT calculated 20 of them and relaxed 10, with PET-MAD-S choosing the optimiser's steps. The lowest in this cell needn't be the real surface's form, nor one that it can reach.", "known_errors": "This kind's check against measurements passed for structures, and missed for energies and levels. In r²SCAN+rVV10, 25 bond lengths of adatoms on metals, Si and Ge were off by a mean 1.3% (0.03 Å), and the commonest site was right in all 30 layers, though for I on Ni(100) the lowest structure was a rebuilt one, and not the measured overlayer. It overbound H, O, Cl and I on metals by a mean 12% of the bond to the free atom (0.41 eV in 14 cases, against a mark of 8%), and by 28% in the four with a halogen. On those 14, rev-vdW-DF2 erred by 12% and RPBE by 5%. They take the lowest calculated coverage, which can be below the measured one. In r²SCAN+rVV10, eight changes of a work function, ionisation energy or electron affinity were off by a mean 38% (0.51 eV, against a mark of 25%), and 11 of 12 measured signs were right. The largest error was 87% (2.6 eV), for O on diamond, where the search found a rebuilt layer that the real surface needn't have. Against nine measured enthalpies of reactions among main-group gases, the bare electronic energies were off by a mean 2% (0.16 eV) in r²SCAN+rVV10, 8% in RPBE, 5% in rev-vdW-DF2 and 2% in HSE06. Against four of tungsten's fluorides, which also lack spin–orbit coupling, r²SCAN+rVV10 overbound by a mean 7% (0.9 eV). Removal energies haven't been checked against measurements, and aren't etch rates. They can jump by several eV between coverages, with how well the hole heals. Of about 1,600 whose remaining atoms another calculation also reached, a fifth were over 10% lower with the rest in its lowest known form. RPBE's removal energies can be far below the others'. In one test each on Si, TiN and HfO₂, relaxing the slabs in RPBE at its own volume raised them by 1, 5 and 19% (up to 0.65 eV), which closed under a fifth of that difference. A second search, twice as hard and from another seed, ended over 0.05 eV a cell above or below the first in 3 of 78 plain overlayers, and in 33 of 76 rebuilt layers. Those 33 differed by a median 3% of the mean reaction energy (0.04 eV), and four by over 10%. On the same structures and one k-point, VASP differed from our DFT code by a mean 0.7% in both 173 reaction energies (0.01 eV) and 100 removal energies (0.03 eV). Lower structures can still have been missed. A rebuilt layer's shift of levels depends on the structure that its search ended in, which all the methods share. In 76 such layers a second search moved it by a mean 22% (0.24 eV) in r²SCAN+rVV10, and by up to 2 eV, with a change of sign. It moved 78 plain overlayers' shifts by a mean 4%, and seven of those by 0.05 to 0.5 eV.", "doubts": ["Some of these results are doubtful; see the notes after them."], "lowest_structure_in_r²SCAN+rVV10": "Back bonds broken in the cell: 29. Added atoms that lie beneath a neighbour: 6. Atoms other than H, N, O, S and halogens that lie over 1.2 Å from the starting places that they best match: 4 Pd (up to 5.0 Å; 4 lifted by over 1.5 Å, and at most 3.8).", "reaction_energies_eV (negative is downhill)": [{"reaction": "1/2 Cl₂(g) → Cl(surface)", "mean_from_the_starting_surface": {"r²SCAN+rVV10": -1.28, "RPBE": -0.65, "rev-vdW-DF2": -1.09}, "methods_on_its_sign": "they agree", "mean_from_9_to_12_in_the_cell": {"r²SCAN+rVV10": -0.74, "RPBE": -0.21, "rev-vdW-DF2": -0.58}}, {"reaction": "Cl(g) → Cl(surface)", "mean_from_the_starting_surface": {"r²SCAN+rVV10": -2.59, "RPBE": -1.95, "rev-vdW-DF2": -2.5}, "methods_on_its_sign": "they agree"}, {"reaction": "HCl(g) → Cl(surface) + 1/2 H₂(g)", "mean_from_the_starting_surface": {"r²SCAN+rVV10": -0.32, "RPBE": 0.25, "rev-vdW-DF2": -0.23}, "methods_on_its_sign": "they disagree, though the two with dispersion agree"}], "taking_off_an_atom": {"about": "The energy to take one atom of the surface into the gas, alone or with ligands from within 5 Å. PET-MAD-S ranked up to 12 unlike atoms that have enough within that reach, mostly with only their own and the nearest others, and DFT relaxed what the easiest of those left behind. That had no further search, so each value is an upper bound on its reaction's energy in this cell. A lone atom was taken from a modified site. Bonds and moves are net changes, since a like atom can drop into the hole. Only these products were tried.", "from_this_surface": [{"leaves_as": "Pd(g)", "its_unpaired_electrons_in_r²SCAN+rVV10": 0, "energy_eV": {"r²SCAN+rVV10": 4.49, "RPBE": 3.0, "rev-vdW-DF2": 3.97}, "methods_on_the_sign": "they agree", "bonds_cut": {"Pd–Pd": 2, "Pd–Cl": 3}, "net_bonds_gained_by_the_rest": {"Pd–Cl": 1}, "atoms_tried": 6, "largest_move_of_the_rest_Å": 0.94, "doubts": ["Some of these results are doubtful; see the notes after them."], "notes_on_the_results": {"doubts": ["It's magnetic in r²SCAN+rVV10 (20.5 μB over all atoms) but hardly or not at all in RPBE, so that may be r²SCAN's known excess of magnetism.", "In r²SCAN+rVV10 the program warned of: unconfirmed state.", "In RPBE the program warned of: unconfirmed state.", "In rev-vdW-DF2 the program warned of: unconfirmed state."]}}, {"leaves_as": "PdCl₂(g)", "its_unpaired_electrons_in_r²SCAN+rVV10": 2, "energy_eV": {"r²SCAN+rVV10": 3.95, "RPBE": 1.82, "rev-vdW-DF2": 3.56}, "methods_on_the_sign": "they agree", "bonds_cut": {"Pd–Pd": 2, "Pd–Cl": 7}, "net_bonds_gained_by_the_rest": {"Pd–Cl": -1, "Pd–Pd": -3}, "its_ligands": "It had 2 of its 2 ligands, but by the net change it left 2 of those behind, and took 2 from other atoms.", "atoms_tried": 7, "largest_move_of_the_rest_Å": 3.47, "doubts": ["Some of these results are doubtful; see the notes after them."], "notes_on_the_results": {"doubts": ["It's magnetic in r²SCAN+rVV10 (21.3 μB over all atoms) but hardly or not at all in RPBE, so that may be r²SCAN's known excess of magnetism.", "In r²SCAN+rVV10 the program warned of: unconfirmed state.", "In RPBE the program warned of: unconfirmed state.", "In rev-vdW-DF2 the program warned of: unconfirmed state."]}}], "from_the_starting_surface": [{"leaves_as": "Pd(g)", "its_unpaired_electrons_in_r²SCAN+rVV10": 0, "energy_eV": {"r²SCAN+rVV10": 5.48, "RPBE": 3.9, "rev-vdW-DF2": 4.99}, "methods_on_the_sign": "they agree", "bonds_cut": {"Pd–Pd": 9}, "atoms_tried": 1, "largest_move_of_the_rest_Å": 0.06, "doubts": ["Some of these results are doubtful; see the notes after them."], "notes_on_the_results": {"doubts": ["It's magnetic in r²SCAN+rVV10 (23.8 μB over all atoms) but hardly or not at all in RPBE, so that may be r²SCAN's known excess of magnetism.", "In r²SCAN+rVV10 the program warned of: unconfirmed state.", "In RPBE the program warned of: unconfirmed state.", "In rev-vdW-DF2 the program warned of: unconfirmed state."]}}]}, "the_modified_layer": {"about": "All in r²SCAN+rVV10, as means over each group. For the surface's own atoms, two numbers are the values before and after the modification. Bonds are judged by distance. A back bond joins two of the starting surface's atoms, other than H and terminal groups, and counts as broken once it's 25% longer or another atom has gone into it. ICOHP (more negative for a stronger covalent bond, and not a bond energy) and the bond order ICOBI come from our DFT code's own, still provisional projection, and compare only between bonds of the same elements. Bader's charges are left out where their basins are in doubt. Löwdin's depend on the projection, and show only trends.", "added_atoms": [{"atoms": "4 Cl, bonded to 2 Pd, with at least one of those over 0.6 Å above it", "height_over_those_Å": 0.53, "Bader_charge_e": -0.4, "Löwdin_charge_e": -0.29, "Cl–Pd": {"length_Å": 2.363, "range_Å": [2.3, 2.45], "ICOHP_eV": -2.15, "ICOBI": 0.33}}, {"atoms": "4 Cl, bonded to 2 Pd", "height_over_those_Å": 1.04, "Bader_charge_e": -0.35, "Löwdin_charge_e": -0.25, "Cl–Pd": {"length_Å": 2.321, "range_Å": [2.3, 2.39], "ICOHP_eV": -2.44, "ICOBI": 0.4}}, {"atoms": "1 Cl, bonded to 4 Pd, with at least one of those over 0.6 Å above it", "height_over_those_Å": 0.44, "Bader_charge_e": -0.41, "Löwdin_charge_e": -0.23, "Cl–Pd": {"length_Å": 2.488, "range_Å": [2.36, 2.58], "ICOHP_eV": -1.41, "ICOBI": 0.19}}, {"atoms": "1 Cl, bonded to 7 Pd", "height_over_those_Å": 0.78, "Bader_charge_e": -0.41, "Löwdin_charge_e": -0.26, "Cl–Pd": {"length_Å": 2.716, "range_Å": [2.57, 2.9], "ICOHP_eV": -0.72, "ICOBI": 0.1}}, {"atoms": "1 Cl, bonded to 3 Pd, with at least one of those over 0.6 Å above it", "height_over_those_Å": 0.62, "Bader_charge_e": -0.37, "Löwdin_charge_e": -0.2, "Cl–Pd": {"length_Å": 2.431, "range_Å": [2.34, 2.61], "ICOHP_eV": -1.8, "ICOBI": 0.27}}, {"atoms": "1 Cl, bonded to 3 Pd", "height_over_those_Å": 0.95, "Bader_charge_e": -0.43, "Löwdin_charge_e": -0.31, "Cl–Pd": {"length_Å": 2.468, "ICOHP_eV": -1.51, "ICOBI": 0.21}}], "lowest_and_highest_added_atom_over_the_starting_top_Å": [-0.2, 4.99], "mean_distance_to_the_nearest_like_added_atom_Å": {"Cl": 3.24}, "the_surface's_atoms": [{"atoms": "6 Pd, bonded to 1 Cl of the added atoms", "rise_Å": 0.02, "Bader_charge_e": [0.02, 0.09], "change_of_Löwdin_charge_e": 0.05, "size_of_the_Hirshfeld_moment_μB": [0.43, 0.34], "back_bonds_an_atom": {"before": 11.5, "kept": 9.8, "broken": 1.7}, "kept_back_bonds": {"to": "Pd", "length_Å": [2.751, 2.768], "ICOHP_eV": [-0.87, -0.85], "ICOBI": [0.146, 0.145]}}, {"atoms": "3 Pd, bonded to 2 Cl of the added atoms", "rise_Å": 0.06, "Bader_charge_e": [-0.04, 0.22], "change_of_Löwdin_charge_e": 0.22, "size_of_the_Hirshfeld_moment_μB": [0.35, 0.25], "back_bonds_an_atom": {"before": 9.0, "kept": 7.3, "broken": 1.7}, "kept_back_bonds": {"to": "Pd", "length_Å": [2.754, 2.768], "ICOHP_eV": [-0.9, -0.87], "ICOBI": [0.169, 0.161]}}, {"atoms": "2 Pd, bonded to 3 Cl of the added atoms", "rise_Å": 0.05, "Bader_charge_e": [-0.04, 0.27], "change_of_Löwdin_charge_e": 0.25, "size_of_the_Hirshfeld_moment_μB": [0.35, 0.18], "back_bonds_an_atom": {"before": 9.0, "kept": 6.0, "broken": 3.0}, "kept_back_bonds": {"to": "Pd", "length_Å": [2.755, 2.755], "ICOHP_eV": [-0.89, -0.88], "ICOBI": [0.166, 0.159]}}, {"atoms": "1 lifted Pd, bonded to 3 Cl of the added atoms", "rise_Å": 1.62, "Bader_charge_e": [-0.04, 0.49], "change_of_Löwdin_charge_e": 0.4, "size_of_the_Hirshfeld_moment_μB": [0.35, 0.03], "back_bonds_an_atom": {"before": 9.0, "kept": 3.0, "broken": 6.0}, "kept_back_bonds": {"to": "Pd", "length_Å": [2.751, 2.78], "ICOHP_eV": [-0.96, -0.86], "ICOBI": [0.18, 0.177]}}, {"atoms": "3 lifted Pd, bonded to 4 Cl of the added atoms", "rise_Å": 3.55, "Bader_charge_e": [-0.04, 0.68], "change_of_Löwdin_charge_e": 0.51, "size_of_the_Hirshfeld_moment_μB": [0.35, 0.01], "back_bonds_an_atom": {"before": 9.0, "kept": 0.0, "broken": 9.0}}], "broken_back_bonds_in_the_cell": 29, "the_cell's_net_and_summed_absolute_moments_μB": {"before": [24.22, 24.2], "after": [20.66, 20.7]}}, "levels_eV": {"work_function_before_and_after": {"r²SCAN+rVV10": [5.26, 6.07], "RPBE": [5.03, 5.78], "rev-vdW-DF2": [5.5, 6.07]}, "its_change": {"r²SCAN+rVV10": 0.81, "RPBE": 0.76, "rev-vdW-DF2": 0.57}}, "other_structures": {"others_that_r²SCAN+rVV10_relaxed_to_within_0.01_to_0.2_eV_a_cell": 7, "some_with_other_sites_or_bonds (which needn't be the next lowest)": [{"r²SCAN+rVV10_energy_above_this_one_eV_a_cell": 0.19, "added_atoms": "4 Cl bonded to 3 Pd, with at least one of those over 0.6 Å above it; 3 Cl bonded to 2 Pd; 3 Cl bonded to 3 Pd; 2 Cl bonded to 2 Pd, with at least one of those over 0.6 Å above it. Broken bonds of the surface's own: 30. New ones: 1."}]}, "structure": {"about": "Relaxed in r²SCAN+rVV10, in Cartesian Å, and without its 36 deepest atoms.", "cell": [[9.529, 0.0, 0.0], [-4.765, 8.253, 0.0], [0.0, 0.0, 28.0]], "added": ["Cl 2.15 1.85 15.97", "Cl 1.70 5.05 15.71", "Cl -0.90 3.13 15.53", "Cl 4.92 2.14 14.22", "Cl -3.15 8.10 13.47", "Cl 3.96 5.21 13.36", "Cl 0.76 6.85 13.30", "Cl -2.19 5.00 13.23", "Cl 8.12 0.99 13.14", "Cl 3.16 2.10 11.34", "Cl 0.36 3.74 11.25", "Cl 6.41 2.87 10.78"], "others": ["Pd 3.15 3.53 14.74", "Pd 0.40 1.52 14.48", "Pd -0.18 4.99 14.37", "Pd 4.33 0.48 12.60", "Pd 4.01 4.41 11.12", "Pd 1.66 5.82 11.08", "Pd 1.70 0.04 11.03", "Pd -3.01 5.56 11.01", "Pd 4.07 7.04 10.99", "Pd -0.59 1.46 10.94", "Pd 6.41 0.24 10.88", "Pd -0.75 6.94 10.82", "Pd 0.79 4.12 8.86", "Pd 3.16 2.76 8.84", "Pd 3.16 5.55 8.77", "Pd -3.94 6.89 8.77", "Pd 5.53 4.17 8.75", "Pd 0.82 1.37 8.72", "Pd -1.58 2.77 8.71", "Pd -1.56 5.50 8.70", "Pd 3.18 0.01 8.70", "Pd 7.96 0.03 8.70", "Pd 0.82 6.90 8.66", "Pd 5.52 1.38 8.65"]}, "notes_on_the_results": {"doubts": ["It's magnetic in r²SCAN+rVV10 (20.7 μB over all atoms) but hardly or not at all in RPBE, so that may be r²SCAN's known excess of magnetism.", "In r²SCAN+rVV10 the program warned of: unconfirmed state.", "In RPBE the program warned of: unconfirmed state.", "In rev-vdW-DF2 the program warned of: unconfirmed state.", "Of the starting surface: It's magnetic in r²SCAN+rVV10 (24.2 μB over all atoms) but hardly or not at all in RPBE, so that may be r²SCAN's known excess of magnetism."]}, "run_times": ["r²SCAN+rVV10 relaxation of the starting surface in our DFT code, with other functionals' single points (60 atoms): 1,795 s on 16 vCPUs (AMD EPYC).", "r²SCAN+rVV10 relaxations of a gas in our DFT code, with other functionals' single points, 6 runs (1 to 3 atoms): 29 to 2,171 s each on 8 vCPUs (AMD EPYC).", "relaxations with the treatment undone, on the learned potential PET-MAD-S (1.6): 26 s on 32 vCPUs (Intel Xeon 6975P-C).", "r²SCAN+rVV10 relaxations of the surfaces that products leave behind, in our DFT code, with other functionals' single points, 2 runs (59 to 71 atoms): 1,076 to 4,068 s each on 32 vCPUs (AMD EPYC).", "basin hopping on the learned potentials PET-MAD-XS and PET-MAD-S (1.6), 2 runs (72 atoms): 1,516 to 2,580 s each on 16 vCPUs (AMD EPYC).", "random changes to structures, with no calculation: 7 s on 4 vCPUs (AMD EPYC).", "relaxations with a learned potential, and not DFT, 6 runs (72 atoms): 1 to 29 s each on one shared H100.", "r²SCAN+rVV10 relaxations of a coverage's candidates in our DFT code, with other functionals' single points (72 atoms): 7,267 s on 32 vCPUs (AMD EPYC)."]}